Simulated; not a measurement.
{"formula": "Ni12Sn3Si", "space_group": "P4/mmm", "property": "magnetic moments under pressure", "method": {"name": "r²SCAN, from cells of slightly less and more volume with the shape and atoms relaxed, at 0 K", "program": "dft", "known_error": "In our tests of r²SCAN on three strongly magnetic metals, the net moment's fall with pressure was within 12% of the measured one in two of them, but three times too small in YFe₂, and in 29 crystals whose d ln m/d ln V was 1 or more, another meta-GGA found no magnetic order in half, and typically differed by a factor of two in the rest."}, "notes": ["The values leave out spin–orbit coupling."], "caution": "The crystal's structure or ground state is in some doubt; see the notes after the results.", "structure": {"cell": {"a": 3.647, "c": 14.448}, "sites": [["Ni", "1a", 0, 0, 0], ["Ni", "1b", 0, 0, 0.5], ["Ni", "2g", 0, 0, 0.2587], ["Ni", "4i", 0, 0.5, 0.1292], ["Ni", "4i", 0, 0.5, 0.3896], ["Sn", "1c", 0.5, 0.5, 0], ["Sn", "2h", 0.5, 0.5, 0.258], ["Si", "1d", 0.5, 0.5, 0.5]], "relaxed_in": "r²SCAN", "starting_structure": "a calculated one from the Alexandria database"}, "values": {"log_moment_slope_with_log_volume": 2.28, "hydrostatic_bulk_modulus_GPa": 196}, "ground_state": {"method": "r²SCAN", "program": "dft", "energy_above_hull_meV_per_atom": 13, "magnetic_order": "ferromagnetic", "kind_of_order_is_decided_in_this_method": false}, "notes_on_the_results": {"notes": ["With 2% less and more volume (steps of 0.02 in ln V), and the shape and atoms relaxed, in the same magnetic order, the pressure changes by +4.12 and −3.73 GPa, which is a bulk modulus of 196 GPa. Each 1% of volume changes a by 0.33% and c by 0.33%.", "The integral of the spin density's size, which is 0.06 μB per atom, changes by −4.64% when squeezed and by +4.46% when stretched, so d ln m/d ln V is 2.28. The net moment changes by −0.023 and +0.022 μB per formula unit.", "The remaining notes are on the crystal's structure and ground state.", "The magnetic order is undecided, since the lowest states are too close to rank with confidence. DFT often gives a metal weak moments that the real one lacks, so this one's may not be real."]}, "run_times": {"this_property": ["r²SCAN relaxation in a fixed cell, 7 runs (16 atoms, 484 k-points, spin-polarised): from 37 s (1 step) to 86 s (4 steps) on 16 vCPUs (Intel Xeon), summing to 7.4 min."]}}